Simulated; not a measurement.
{"formula": "LaCeGeCl2", "space_group": "P3m1", "property": "band gap", "method": {"name": "HSE06, without phonons or spin–orbit coupling", "program": "dft", "known_error": "We have no test on such magnets, and in our tests on 44 magnetic insulators of 3d metals HSE06 missed the measured gap by 0.7 eV on average."}, "notes": ["Whether the gap is direct is judged in the zone of the magnetic cell, which is twice as large as the crystal's primitive cell and folds its bands.", "The remaining notes are on the crystal's structure and ground state.", "r²SCAN leaves the 4f electron of trivalent Ce at the Fermi level, which can make an insulator a metal. A partly filled 4f shell has several states in r²SCAN, and a calculation can end in one that is up to 0.1 eV per atom above the lowest.", "r²SCAN+rVV10 can choose the wrong magnetic order, or give one to a crystal that really has none."], "caution": "The crystal's structure or ground state is in some doubt; see the notes after the results.", "values": {"band_gap_eV": 0.75, "gap_type": "indirect", "least_direct_gap_eV": 0.79}, "structure": {"cell": {"a": 4.413, "c": 8.53}, "sites": [["La", "1a", 0, 0, 0], ["Ce", "1b", "1/3", "2/3", 0.3966], ["Ge", "1c", "2/3", "1/3", 0.1998], ["Cl", "1a", 0, 0, 0.5624], ["Cl", "1b", "1/3", "2/3", 0.8266]], "relaxed_in": "r²SCAN+rVV10", "starting_structure": "a calculated one from the Open Quantum Materials Database"}, "ground_state": {"method": "r²SCAN+rVV10", "program": "dft", "energy_above_hull_meV_per_atom": 0, "band_gap_eV": 0.32, "magnetic_order": "antiferromagnetic"}, "notes_on_the_results": {"notes": ["The remaining notes are on the crystal's structure and ground state.", "The crystal's relaxation moved far from the starting structure."]}, "run_times": {"this_property": ["HSE06 single point with band energies, 2 runs (10 atoms, 36 k-points, bands at 3 k-points, spin-polarised): 5.4 to 9.7 min each on 16 vCPUs (AMD EPYC).", "PBEsol+U single point, 3 runs (10 atoms, 10 k-points, spin-polarised): 11 to 48 s each on 4 vCPUs (AMD EPYC), summing to 1.7 min.", "PBEsol+U search for the lowest filling of the orbitals (10 atoms, 10 k-points, spin-polarised, light settings): 33 s on 4 vCPUs (AMD EPYC).", "Together these used 4.2 vCPU-hours."]}}